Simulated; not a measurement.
{"formula": "Ca8Bi5S", "space_group": "I-4", "property": "electric field gradients and quadrupole couplings", "method": {"name": "r²SCAN+rVV10", "program": "dft", "known_error": "In our tests on 74 crystals, 83 quadrupole couplings of various elements lay typically 10% from the measured ones, and within 25% four times in five, though small ones can be far off."}, "notes": ["Spin–orbit coupling is left out, which can move the gradients at and beside Bi. In our tests it moved some heavy elements' by next to nothing, and Bi's in Bi₂Se₃ by over half."], "caution": "Some of these results are doubtful; see the notes after them.", "structure": {"cell": {"a": 9.388, "c": 9.616}, "sites": [["Ca", "8g", 0.0643, 0.1963, 0.2949], ["Ca", "8g", 0.079, 0.3243, 0.9415], ["Bi", "2a", 0, 0, 0], ["Bi", "8g", 0.1265, 0.2515, 0.6197], ["S", "2c", 0, 0.5, 0.25]], "relaxed_in": "r²SCAN+rVV10", "starting_structure": "a calculated one from the Alexandria database"}, "values": {"sites": null}, "ground_state": {"method": "r²SCAN+rVV10", "program": "dft", "energy_above_hull_meV_per_atom": 45, "magnetic_order": "none"}, "notes_on_the_results": {"notes": ["The gradients are for atoms at rest. Vzz is the tensor's principal value of largest size, in 10²¹ V/m², and η its asymmetry. C_Q is the size of eQVzz/h, for ²⁰⁹Bi, which has spin 9/2 and Q = −422 mb (arXiv:2503.19488). A site's number counts its element's sites in the structure's order. None is given as a value, since a gradient at Bi didn't settle.", "The gradient at Bi1 didn't settle, since its Vzz of about +2.14 changes by 0.90 on a coarser mesh of k-points.", "At Bi2, Vzz = +20.0 at 81° to its shortest bond (to Ca) and η = 0.57, so ²⁰⁹Bi has C_Q = 204 MHz and its highest NQR line at 33.1 MHz.", "By Löwdin's projections, Bi2's p orbital along the axis of Vzz holds 1.35 electrons, and the two across it 1.41 each on average. These counts move charge from anions to cations, so they compare only between sites with like neighbours, and to about 0.03 electron. In our tests an imbalance of under 0.2 electron followed the gradient poorly.", "Vzz at other sites: Ca1 +1.09, Ca2 +1.87, S +1.84.", "At another element's site that isn't called unsure, a coarser mesh of k-points may change the gradient by up to a quarter, or by 0.04 × 10²¹ V/m² where it is small.", "The remaining notes are on the crystal's structure and ground state.", "The ground state's Fermi level lies about 0.5 eV below a gap of about 1.1 eV, with 1 hole between them for every 14 atoms.", "Spin–orbit coupling takes the ground state's density of states at the Fermi level from 0.45 to 0.32 per eV per atom."]}, "run_times": {"this_property": ["r²SCAN+rVV10 single point with electric field gradients, 2 runs (14 atoms, 800 eV cutoff): 84 s (6×6×6 k-mesh) and 1.8 min (500 k-points) on 16 vCPUs (Intel Xeon).", "r²SCAN+rVV10 single point (14 atoms, 6×6×6 k-mesh): 24 s on 16 vCPUs (Intel Xeon).", "Together these used 57 vCPU-minutes."]}}